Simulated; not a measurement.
{"formula": "MgF2", "space_group": "P4_2/mnm", "property": "point defect", "of": {"defect": "interstitial Li"}, "method": {"name": "DD-RSH-CAM supercell at one k-point, with the atoms relaxed from where r²SCAN left them after a search in PBEsol, and corrected for its size, with r²SCAN's changes of energy in a larger supercell of 192 atoms", "program": "VASP 6.6.1, with our DFT code for the band gap and the permittivities, and pydefect 0.10.1 for the correction", "known_error": "This sort of defect wasn't checked systematically, but donors' levels deeper than 0.1 eV were 0.4 eV from measured ones on average, and anion vacancies' 0.2 eV; those tests had no larger supercell and no relaxation in the hybrid."}, "notes": ["Charges from +1 to −1 were calculated, in a supercell of 78 atoms whose images lie 9.7 Å apart. There, at one mean-value k-point, away from Γ, VASP relaxed seven defect structures with PBEsol, and then, with r²SCAN, the best at each charge that the defect held. A relaxation stops, often at its first step in the second functional, once it is predicted to gain under 4 meV more in the first or 8 meV in the second, and that gain is counted. One that runs out of steps may have up to 50 meV left. The size correction (after Kumagai and Oba) uses a static permittivity of 4.6 to 5.4 by axis.", "Only the nearest neighbours are listed, so longer bonds may be left out.", "In our tests on seven alkali halides, DD-RSH-CAM's gap was within 0.45 eV of the measured one in five, and 0.8 and 1.3 eV too wide in the two fluorides. So this gap may be too wide, and levels may lie nearer one edge or both than is given.", "The remaining notes are on the crystal's structure and ground state.", "The gap of a halide in r²SCAN is typically 25 to 35% too narrow, by our tests."], "caution": "Some of these results are doubtful; see the notes after them.", "structure": {"cell": {"a": 4.622, "c": 3.046}, "sites": [["Mg", "2a", 0, 0, 0], ["F", "4f", 0.3029, 0.3029, 0]], "relaxed_in": "r²SCAN", "starting_structure": "a measured one from the Crystallography Open Database"}, "values": {"host_band_gap_eV": 14.24, "stable_charges": [1, 0], "further_charges_may_be_stable": true, "transition_levels": [{"charges": "+1/0", "above_valence_band_eV": null, "below_conduction_band_eV": null}]}, "ground_state": {"method": "r²SCAN", "program": "our DFT code", "energy_above_hull_meV_per_atom": 0, "magnetic_order": "none"}, "notes_on_the_results": {"notes": ["VASP then relaxed the perfect cell and two of the defect's structures in DD-RSH-CAM, on the same lattice. The perfect cell's atoms moved by up to 0.02 Å, which gained 0.03 eV, and the defect's structures were given the same moves beforehand. The valence-band top is the perfect cell's highest level, moved by r²SCAN's step from its k-point to the true top, and the gap of 14.2 eV is DD-RSH-CAM's by our DFT code. DD-RSH-CAM's share of exact exchange falls from 100% at short range to 51% at long range, which is the inverse of the crystal's electronic permittivity, and is half way between at 0.3 Å.", "With r²SCAN, VASP also relaxed the states that are stable or nearly so in a larger supercell, of 192 atoms whose images lie 13.1 Å apart, and corrected them likewise. That changed their energies by −0.02 eV at +1. DD-RSH-CAM wasn't run in that cell, and its energies at those charges are given the same changes.", "As the Fermi level rises through the gap, the defect's charge goes from +1 to 0. (+1/0) isn't settled: at a charge of 0, no state was found that holds its electron, but with a calculated band mass of 0.53 free-electron masses that would be bound too tightly for a hydrogen-like model. It isn't known whether the defect can turn negative.", "Counting from the valence-band top, the study from r²SCAN's energies, in HSE06's gap of 9.5 eV, has (+1/0) not settled.", "At a charge of +1, it has 6 F at 1.76 to 2.06 Å.", "In DD-RSH-CAM some of the charge is in a band at a charge of 0, so that state is left out.", "The defect's own relaxation in DD-RSH-CAM gained 0.03 eV at +1.", "These further numbers aren't settled. A state at a charge of 0 isn't counted, since some of the charge is in a band. If it is counted, then by DD-RSH-CAM's own states, at +1 and 0, (+1/0) lies 0.86 eV below the conduction-band bottom. The energy of so spread an electron depends on the cell. At its one k-point, the perfect crystal's lowest empty level lies 0.52 eV above the conduction-band bottom, and the electron gains up to 0.95 eV by exchange with itself."]}, "run_times": {"this_property": ["Our DFT code, r²SCAN DFPT permittivity and Born charges with their ground state (6 atoms, 128 k-points, 128-point k-mesh for the density and further k-points of its own for the field's response): 6 s on 4 vCPUs (AMD EPYC).", "Our DFT code, RPA@r²SCAN dielectric matrix at one q-point with its ground state (6 atoms, 8 k-points, 584 empty bands, 150 eV screening cutoff): 5 s on 4 vCPUs (AMD EPYC).", "Our DFT code, DD-RSH-CAM single point (6 atoms, 108 k-points): 7 s on 16 vCPUs (AMD EPYC).", "Our DFT code, DD-RSH-CAM's screened stand-in single point with band energies (6 atoms, 108 k-points, bands at 3 k-points): 13 s on 16 vCPUs (AMD EPYC).", "Our DFT code, r²SCAN single point (6 atoms, 128 k-points): 5 s on 4 vCPUs (Intel Xeon).", "Our DFT code, HSE06 single point with band energies (6 atoms, 108 k-points, bands at 3 k-points): 8 s on 16 vCPUs (Intel Xeon).", "Our DFT code, r²SCAN single point with band energies (6 atoms, 490 k-points, bands at 4 k-points): 4 s on 4 vCPUs (AMD EPYC 9R45).", "Our DFT code, r²SCAN DFPT Γ-point phonons, permittivity and Born charges with their ground state (6 atoms, 128 k-points, 128-point k-mesh for the density and further k-points of its own for the field's response): 30 s on 4 vCPUs (Intel Xeon).", "pydefect, finite-size charge corrections, 9 runs: 2 to 3 s each on 4 vCPUs, summing to 22 s.", "Its runs, timed or not, include those on the perfect crystal, and the semilocal search for the defect's structures."]}}